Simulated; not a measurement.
{"formula": "Y2PtCu", "space_group": "P2_1/m", "property": "Bader charges", "method": {"name": "r²SCAN, with Bader's analysis of the density", "program": "our DFT code", "known_error": "In our tests on over 100 crystals, our DFT code's and VASP's mean charges of an element differed by 0.01 e in the median, and by about 0.3 e at most, in perchlorates, where our DFT code's match a calculation with all the electrons."}, "notes": ["A Bader charge is not an oxidation state: in a salt it's usually smaller, and in an alloy it also counts how the atoms share the space.", "Our own script averages the atoms' charges, and gives any maximum of the density on a bond between two like atoms of a non-metal or metalloid to those atoms.", "Electrons between the atoms, as in an electride, count as an atom's unless the density has a maximum there.", "The values leave out spin–orbit coupling."], "structure": {"cell": {"a": 5.528, "b": 4.446, "c": 7.583, "beta": 110.22}, "sites": [["Y", "2e", 0.2211, 0.25, 0.4341], ["Y", "2e", 0.2244, 0.25, 0.9276], ["Pt", "2e", 0.6528, 0.25, 0.2866], ["Cu", "2e", 0.6554, 0.25, 0.7904]], "relaxed_in": "r²SCAN", "starting_structure": "a calculated one from the Open Quantum Materials Database"}, "values": {"mean_charges_e": {"Y": 1.64, "Pt": -2.17, "Cu": -1.11}, "mean_basin_volumes_Å3": {"Y": 16.4, "Pt": 31.7, "Cu": 23.1}}, "ground_state": {"method": "r²SCAN", "program": "our DFT code", "energy_above_hull_meV_per_atom": 0, "magnetic_order": "none"}, "run_times": {"this_property": ["Our DFT code, r²SCAN single point with Bader charges (8 atoms, 528 k-points): 13 s on 16 vCPUs (AMD EPYC)."]}}